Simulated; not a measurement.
{"formula": "BaMgCoF6", "space_group": "C2/c", "property": "relaxed structure and formation energy", "method": {"name": "r²SCAN+U (U = 2.3 eV on Co)", "program": "dft", "known_error": "On oxides and halides with a U in our tests, it missed measured formation enthalpies by 0.03 eV per atom and volumes by 1% on average. Its competing phases and elements may have used any of our builds. Put on one zero, their energies agreed within 0.13 meV per atom in nine of ten, but about one magnetic run in fifty ended in another state."}, "notes": ["The hull is built from a list of measured and predicted phases of these elements, in the same method. Most of those were relaxed by a learned potential and then loosely by DFT, which in a few left the potential's cell as it was.", "The energies of the metals with a U, and of O₂, F₂ and Cl₂, each have a shift that is fitted to measured formation enthalpies.", "In our tests on fluorides of Cr and Co, the method favoured the metal's higher valence by about 0.2 eV per metal atom, which bears on the energy above the hull.", "A label such as F1 counts that element's sites, in the structure's order.", "The crystal's structure is within 0.1 Å of space group P-31c.", "The formation energy is relative to bcc Ba, hcp Mg, Co's fitted energy and F₂'s fitted energy.", "Our list of phases has no other structure of this formula, so none was compared.", "In our tests on five chlorides and bromides, the gap in r²SCAN with a U was up to 1.5 eV too narrow. We have tested no fluoride, whose gap may be several eV too narrow.", "r²SCAN+U can choose the wrong magnetic order, or give one to a crystal that really has none.", "With a U, an order of the d orbitals can distort a crystal far more than it really does."], "caution": "Some of these results are doubtful; see the notes after them.", "structure": {"cell": {"a": 5.33, "b": 9.277, "c": 11.127, "beta": 90.07}, "sites": [["Ba", "4a", 0, 0, 0], ["Mg", "4e", 0, 0.3344, 0.25], ["Co", "4e", 0, 0.667, 0.25], ["F", "8f", 0.1167, 0.4964, 0.3524], ["F", "8f", 0.1815, 0.1906, 0.3508], ["F", "8f", 0.1936, 0.1864, 0.8503]], "relaxed_in": "r²SCAN+U (U = 2.3 eV on Co)", "before_relaxation": {"source": "a calculated one from the Alexandria database", "space_group": "P-31c", "cell": {"a": 5.431, "c": 11.204}, "sites": [["Ba", "2b", 0, 0, 0], ["Mg", "2c", "1/3", "2/3", 0.25], ["Co", "2d", "2/3", "1/3", 0.25], ["F", "12i", 0.0067, 0.3781, 0.1498]]}}, "values": {"formation_energy_eV_per_atom": -3.453, "energy_above_hull_meV_per_atom": 30, "band_gap_eV": 3.99, "gap_is_direct": false, "least_direct_gap_eV": 4.0, "density_g_per_cm3": 4.04, "volume_Å3_per_atom": 15.28, "magnetic_order": "ferromagnetic", "kind_of_order_is_decided_in_this_method": false, "net_moment_μB_per_formula_unit": 3.0, "dimensions_of_bonding": 3, "is_polar": false, "nearest_neighbours_Å": {"Mg–F": 1.99, "Co–F": 2.04, "Ba–F": 2.61}, "neighbours": {"Ba": "6 F (4 at 2.61 and 2 at 2.62 Å) [BaF₆ octahedron, angles 84 to 96°]", "Mg": "6 F at 1.99 Å [MgF₆ octahedron, angles 82 to 98°]", "Co": "6 F (2 at 2.04 and 4 at 2.05 Å) [CoF₆ octahedron, angles 79 to 98°]", "F1": "1 Mg at 1.99 Å, 1 Co at 2.05 Å and 1 Ba at 2.62 Å", "F2": "1 Mg at 1.99 Å, 1 Co at 2.05 Å and 1 Ba at 2.61 Å", "F3": "1 Mg at 1.99 Å, 1 Co at 2.04 Å and 1 Ba at 2.61 Å"}, "shortest_distances_of_other_pairs_Å": {"Mg–Co": 3.08}, "lowest_mixture_of_other_formulas": [{"formula": "Ba2Co3F10", "space_group": "C2/m", "share_of_atoms": 0.556, "formation_energy_eV_per_atom": -3.114, "structure_is_from": "Alexandria"}, {"formula": "Ba2Mg7F18", "space_group": "P-1", "share_of_atoms": 0.375, "formation_energy_eV_per_atom": -3.936, "structure_is_by_analogy": true}, {"formula": "Ba2Mg3F10", "space_group": "C2/m", "share_of_atoms": 0.069, "formation_energy_eV_per_atom": -4.002, "structure_is_from": "the Materials Project"}], "energy_above_that_mixture_meV_per_atom": 30}, "notes_on_the_results": {"notes": ["A learned potential took the relaxation's first steps, and DFT finished it. Its relaxation looked for no distortion of lower symmetry, except any that an order of spins or orbitals brings. A separate calculation of its harmonic phonons, in the same method, gave an imaginary mode. That may mean that the crystal would distort at 0 K, but in a metal or a magnet it can also be only an error of that calculation. These values are for the structure as given.", "The lowest orders that were compared lie within 1 meV per magnetic atom of each other, so in this method the crystal would order only below about 10 K, if at all, unless other pairs of spins couple more strongly.", "The crystal's relaxation began in space group P-31c with 18 atoms in the primitive cell, and didn't keep that symmetry.", "Through its 6 F, Ba shares corners with 6 Mg and 6 Co. Through its 6 F, Mg shares edges with 3 Co, and corners with 6 Ba. Through its 6 F, Co shares edges with 3 Mg, and corners with 6 Ba.", "The magnetic order is undecided, since the lowest states are too close to rank with confidence.", "Occupations of the d shells' natural orbitals, out of 1 for each spin, with U = 2.3 eV on Co: Co, majority 1.00 × 5 and minority 1.00 × 2, 0.09 × 2, 0.03.", "The electrons with a U may settle in several states, and this is the lowest that a search found in this cell. The orbitals with a U have less symmetry than the starting structure, and the atoms were free to follow.", "The band gap is indirect, from Γ to the zone-boundary point k = (0.5, 0.5, 0). Both edges of the gap belong to the minority spin. The least direct gap within one spin lies at the zone-boundary point k = (0.5, 0.5, 0). Here k is in the reciprocal axes of the conventional cell."]}, "run_times": {"relaxation_and_ground_state": ["The learned potential PET-OMat, first guess at the structure, which DFT may not use (18 atoms): 16 s on 4 vCPUs (AMD EPYC).", "r²SCAN+U single point (18 atoms, 48 k-points, spin-polarised): 35 s on 4 vCPUs (AMD EPYC).", "r²SCAN+U search for the lowest filling of the orbitals, 3 runs (18 atoms, 12 k-points, spin-polarised, light settings): 21 s to 3.4 min each on 4 vCPUs (AMD EPYC), summing to 6.7 min.", "r²SCAN+U single point, 17 runs (18 atoms): from 10 s (30 k-points, light settings) to 71 s (48 k-points, spin-polarised) on 4 vCPUs (AMD EPYC), summing to 8.1 min.", "r²SCAN+U single point, 8 runs (36 atoms, spin-polarised, light settings): from 13 s (20 k-points) to 20 s (24 k-points) on 16 vCPUs (AMD EPYC), summing to 2.1 min.", "r²SCAN+U relaxation, 5 runs (18 atoms, spin-polarised): from 18 s (30 k-points, 5 steps) to 42 s (147 k-points, 2 steps) on 16 vCPUs (AMD EPYC), summing to 2.2 min.", "r²SCAN+U single point with band energies, 2 runs (18 atoms, 147 k-points, spin-polarised): 29 s (bands at 42 k-points) and 36 s (bands at 99 k-points) on 16 vCPUs.", "Together these used 2.5 vCPU-hours."]}}